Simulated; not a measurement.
{"material": "V₃Pt on 3C-SiC(001)", "family": "contacts to silicon carbide", "design": {"semiconductor": "3C-SiC", "face": "(001)", "contact": "V3Pt"}, "name": "V₃Pt on 3C-SiC(001)", "semiconductor": "3C-SiC", "semiconductor_face": "(001)", "contact": "V3Pt", "contact_structure": "relaxed from COD 1538794", "contact_space_group": "Pm-3n", "spin": "none, so any magnetic order is left out", "terminating_element": null, "segregated_element": null, "method": "Periodic cells of alternating semiconductor and contact, each with two interfaces and its own orientation of the contact, which takes the strain. The learned potential PET-MAD chose each cell's endings and arrangement. Our DFT code then relaxed all but the semiconductor's middle in r²SCAN (PAW, 480 eV). A barrier joins r²SCAN's Fermi level to the bulk's HSE06 band edges through the electrostatic potential in that middle, with spin–orbit coupling in the valence edge. It and the interface energy are means of the cell's two interfaces. The interface energy is against the bulk semiconductor and the strained contact, whose strain energy is the learned potential's, at the chemical potentials given, which are in the middle of any range that is left free, and against the pure element for any added atoms. That with no reservoir has each cell at the potentials that favour it least, of those that the two crystals allow. A relaxation has settled once its forces are under 0.12 eV/Å and the next step promises under 0.03 eV, or once they are under 0.35 eV/Å and two steps have gained under 0.03 eV.", "check_against_measurements": {"summary": "This method failed its comparison with measurements on such contacts. Against 8 published barriers of cleanly laid or reacted contacts on bare 6H-SiC, it was 0.39 eV off (root mean square), and 0.18 eV too high on average. Seven more, on oxygen-covered 3C-SiC, were 0.71 eV too low. Over all 15, the difference between two contacts was 0.51 eV off, which is worse than the 0.41 eV of predicting none, and had the right sign in only 12 of 23 pairs that differ by 0.2 eV or more. Most compounds, and interface energies, are unchecked. The calculated gaps are 0.11 to 0.14 eV under the measured ones in Hara's thesis (Kyoto University). So these values are this method's, and aren't known to be a real contact's.", "properties": {}}, "notes": ["with one cell, the barrier is that of the arrangement found, and another search could give a different one", "every interface is clean and at 0 K; the search lets the outer 3 to 4 Å of each crystal mix, which for a reactive metal can take up most or all of the contact, as that may be only 11 Å thick", "the search is short and can miss the lowest arrangement, and the barriers have no image lowering or band bending", "the k-mesh is shifted to leave out the zone's centre, so states at a band's very edge aren't sampled; a negative barrier means that the Fermi level lies in the band, and its size is rough", "VASP supplied the band edges' small steps from the k-mesh to the true extrema, and the spin–orbit shift"], "electron_barrier_eV": 0.43, "hole_barrier_eV": 1.79, "hse06_band_gap_eV": 2.22, "interface_energy_J_per_m2": 2.08, "interface_energy_with_no_reservoir_J_per_m2": 2.43, "values_are": "means over the cells", "cells_without_a_result": 0, "barrier_standard_error_eV": 0.27, "barrier_standard_error_is": "from the 0.27 eV by which such a contact's cells usually scatter", "chemical_potentials_against_the_elements_eV": {"Si": -0.36, "C": -0.36, "V": -0.32, "Pt": -0.97}, "cells": [{"contact_face": "(100)", "contact_strains_percent": [1.8, 1.8], "area_angstrom2": 47.4, "formula": "C46Pt14Si50V40", "electron_barrier_eV": 0.43, "hole_barrier_eV": 1.79, "interface_energy_J_per_m2": 2.08, "rough_electron_barriers_at_the_semiconductors_upper_and_lower_faces_from_the_field_in_its_middle_eV": [0.35, 0.5], "k_mesh": [4, 4, 1], "largest_force_eV_per_angstrom": 0.15, "relaxation_settled": true, "thickest_mixed_layer_angstrom": 0.0, "contact_atoms": 54, "contact_atoms_over_3.6_angstrom_from_the_semiconductors": 37, "structure_from_the_learned_potential": {"lattice_angstrom": [[3.079, 6.157, 0.0], [-6.157, 3.079, 0.0], [0.182, -0.317, 37.759]], "species": ["V", "Pt", "Pt", "V", "V", "V", "V", "V", "V", "V", "V", "V", "Pt", "Pt", "C", "Si", "Si", "Si", "Si", "Si", "C", "C", "C", "C", "C", "Si", "Si", "Si", "Si", "Si", "C", "C", "C", "C", "C", "Si", "Si", "Si", "Si", "Si", "C", "C", "C", "C", "C", "Si", "Si", "Si", "Si", "Si", "C", "C", "C", "C", "C", "Si", "Si", "Si", "Si", "Si", "C", "C", "C", "C", "C", "Si", "Si", "Si", "Si", "Si", "C", "C", "C", "C", "C", "Si", "Si", "Si", "Si", "Si", "C", "C", "C", "C", "C", "Si", "Si", "Si", "Si", "Si", "C", "C", "C", "C", "C", "Si", "Si", "Si", "Si", "Si", "C", "C", "C", "C", "C", "Si", "Si", "Si", "Si", "Si", "Pt", "V", "Pt", "V", "V", "V", "V", "V", "V", "V", "V", "V", "Pt", "Pt", "V", "V", "V", "V", "V", "V", "Pt", "Pt", "V", "V", "V", "V", "V", "V", "Pt", "Pt", "V", "V", "V", "V", "V", "V", "Pt", "Pt", "V", "V"], "cartesian_positions_angstrom": [[-2.845, 9.094, -14.806], [-1.667, 1.865, -14.779], [-3.259, 6.442, -14.77], [-3.609, 3.717, -14.717], [0.963, 5.361, -14.708], [-1.325, 4.606, -14.698], [0.613, 2.71, -13.483], [-0.937, 7.23, -13.208], [1.678, 6.803, -12.543], [-2.17, 3.054, -12.526], [-3.475, 7.651, -12.51], [-2.825, 5.287, -12.412], [-4.953, 3.61, -12.412], [-0.091, 4.776, -12.174], [0.036, 7.67, -11.479], [-1.609, 7.68, -10.514], [-4.352, 4.637, -10.367], [1.546, 4.622, -10.362], [-1.6, 4.643, -10.307], [-1.617, 1.532, -10.274], [-4.602, 3.07, -9.312], [1.522, 3.081, -9.269], [-1.547, 6.201, -9.261], [-1.537, 3.082, -9.24], [1.536, 6.145, -9.225], [-6.133, 3.084, -8.187], [-3.08, 6.175, -8.173], [-3.094, 3.071, -8.168], [0.008, 3.074, -8.166], [-0.016, 6.167, -8.162], [-3.084, 4.623, -7.092], [-0.006, 4.618, -7.086], [0.005, 1.537, -7.085], [-3.075, 7.708, -7.085], [-3.082, 1.543, -7.072], [1.539, 4.624, -5.994], [-1.544, 4.617, -5.992], [-4.616, 4.622, -5.99], [-1.537, 1.538, -5.991], [-1.542, 7.699, -5.985], [-4.618, 3.083, -4.899], [1.54, 3.083, -4.903], [1.539, 6.158, -4.9], [-1.539, 3.078, -4.902], [-1.541, 6.157, -4.901], [0.0, 6.157, -3.81], [-3.079, 3.079, -3.81], [-3.079, 6.157, -3.81], [0.0, 0.0, -3.81], [0.0, 3.079, -3.81], [-3.079, 1.539, -2.721], [-3.079, 4.618, -2.721], [-3.079, 7.696, -2.721], [0.0, 1.539, -2.721], [0.0, 4.618, -2.721], [1.539, 4.618, -1.633], [-1.539, 1.539, -1.633], [-1.539, 4.618, -1.633], [-1.539, 7.696, -1.633], [-4.618, 4.618, -1.633], [1.539, 6.157, -0.544], [-1.539, 3.079, -0.544], [-1.539, 6.157, -0.544], [-4.618, 3.079, -0.544], [1.539, 3.079, -0.544], [-3.079, 6.157, 0.544], [0.0, 0.0, 0.544], [0.0, 3.079, 0.544], [0.0, 6.157, 0.544], [-3.079, 3.079, 0.544], [-3.079, 7.696, 1.633], [0.0, 1.539, 1.633], [0.0, 4.618, 1.633], [-3.079, 1.539, 1.633], [-3.079, 4.618, 1.633], [-1.539, 4.618, 2.721], [-1.539, 7.696, 2.721], [-4.618, 4.618, 2.721], [1.539, 4.618, 2.721], [-1.539, 1.539, 2.721], [-1.539, 6.157, 3.81], [-4.618, 3.079, 3.81], [1.539, 3.079, 3.81], [1.539, 6.157, 3.81], [-1.539, 3.079, 3.81], [-0.005, 3.076, 4.892], [0.004, 6.156, 4.894], [-3.069, 3.08, 4.9], [-3.077, 6.156, 4.902], [-0.008, -0.004, 4.899], [-0.027, 1.54, 5.982], [-3.052, 1.538, 5.984], [-0.003, 4.613, 5.983], [-3.08, 7.692, 6.002], [-3.072, 4.618, 6.007], [-4.653, 4.614, 7.043], [-1.504, 7.696, 7.048], [1.517, 4.606, 7.085], [-1.514, 4.625, 7.101], [-1.539, 1.535, 7.119], [-4.626, 3.08, 8.11], [1.488, 3.043, 8.146], [-1.476, 6.191, 8.158], [1.54, 6.145, 8.206], [-1.543, 3.072, 8.238], [-3.075, 6.153, 9.176], [-3.018, 8.857, 9.214], [-3.165, 3.466, 9.219], [0.021, 3.074, 9.334], [0.01, 6.192, 9.347], [0.012, 4.614, 11.1], [-1.878, 2.586, 11.141], [-4.615, 3.068, 11.23], [1.911, 6.592, 11.248], [-3.422, 7.357, 11.302], [-2.712, 4.934, 11.303], [-0.766, 6.889, 12.243], [0.803, 2.343, 12.239], [-1.131, 4.226, 13.531], [-2.688, 8.847, 13.565], [-3.425, 3.457, 13.54], [1.168, 4.996, 13.546], [-3.06, 6.153, 13.588], [-1.524, 1.546, 13.551], [0.784, 2.305, 14.679], [-0.747, 6.922, 14.671], [-2.67, 4.985, 15.925], [1.942, 6.532, 15.916], [-3.45, 7.326, 15.931], [-1.911, 2.704, 15.92], [-4.595, 3.076, 15.911], [0.017, 4.616, 15.91], [0.787, 2.306, 17.069], [-0.751, 6.924, 17.085], [-1.134, 4.228, 18.287], [-2.677, 8.849, 18.282], [-3.429, 3.467, 18.275], [1.182, 5.0, 18.287], [-3.059, 6.153, 18.287], [-1.517, 1.539, 18.28], [0.789, 2.306, 19.498], [-0.749, 6.925, 19.498], [-2.663, 4.984, 20.645], [1.938, 6.525, 20.635], [-3.444, 7.321, 20.647], [-1.916, 2.71, 20.643], [-4.588, 3.086, 20.646], [0.02, 4.612, 20.672], [0.782, 2.32, 21.89], [-0.74, 6.922, 21.883]]}, "structure_relaxed_in_r2scan": {"lattice_angstrom": [[3.079, 6.157, 0.0], [-6.157, 3.079, 0.0], [0.154, -0.328, 37.7]], "species": ["V", "Pt", "Pt", "V", "V", "V", "V", "V", "V", "V", "V", "V", "Pt", "Pt", "C", "Si", "Si", "Si", "Si", "Si", "C", "C", "C", "C", "C", "Si", "Si", "Si", "Si", "Si", "C", "C", "C", "C", "C", "Si", "Si", "Si", "Si", "Si", "C", "C", "C", "C", "C", "Si", "Si", "Si", "Si", "Si", "C", "C", "C", "C", "C", "Si", "Si", "Si", "Si", "Si", "C", "C", "C", "C", "C", "Si", "Si", "Si", "Si", "Si", "C", "C", "C", "C", "C", "Si", "Si", "Si", "Si", "Si", "C", "C", "C", "C", "C", "Si", "Si", "Si", "Si", "Si", "C", "C", "C", "C", "C", "Si", "Si", "Si", "Si", "Si", "C", "C", "C", "C", "C", "Si", "Si", "Si", "Si", "Si", "Pt", "V", "Pt", "V", "V", "V", "V", "V", "V", "V", "V", "V", "Pt", "Pt", "V", "V", "V", "V", "V", "V", "Pt", "Pt", "V", "V", "V", "V", "V", "V", "Pt", "Pt", "V", "V", "V", "V", "V", "V", "Pt", "Pt", "V", "V"], "cartesian_positions_angstrom": [[-2.86, 9.155, -14.803], [-1.669, 1.861, -14.747], [-3.198, 6.473, -14.771], [-3.583, 3.778, -14.728], [1.003, 5.335, -14.686], [-1.299, 4.592, -14.672], [0.679, 2.75, -13.467], [-0.92, 7.208, -13.194], [1.832, 6.868, -12.492], [-2.041, 3.048, -12.491], [-3.477, 7.636, -12.513], [-2.844, 5.275, -12.426], [-4.851, 3.538, -12.461], [-0.072, 4.834, -12.168], [0.066, 7.618, -11.489], [-1.602, 7.676, -10.527], [-4.389, 4.63, -10.385], [1.56, 4.637, -10.364], [-1.587, 4.645, -10.304], [-1.608, 1.528, -10.248], [-4.609, 3.064, -9.312], [1.523, 3.076, -9.278], [-1.549, 6.201, -9.261], [-1.547, 3.087, -9.232], [1.533, 6.142, -9.201], [-6.133, 3.084, -8.181], [-3.083, 6.172, -8.175], [-3.105, 3.067, -8.167], [0.005, 3.071, -8.17], [-0.021, 6.164, -8.156], [-3.084, 4.62, -7.092], [-0.009, 4.612, -7.084], [0.008, 1.54, -7.079], [-3.081, 7.705, -7.082], [-3.082, 1.542, -7.067], [1.534, 4.622, -5.994], [-1.547, 4.617, -5.992], [-4.615, 4.621, -5.99], [-1.537, 1.537, -5.988], [-1.546, 7.696, -5.986], [-4.617, 3.081, -4.899], [1.54, 3.081, -4.901], [1.54, 6.156, -4.899], [-1.538, 3.079, -4.901], [-1.539, 6.157, -4.899], [0.0, 6.157, -3.81], [-3.079, 3.079, -3.81], [-3.079, 6.157, -3.81], [0.0, 0.0, -3.81], [0.0, 3.079, -3.81], [-3.079, 1.539, -2.721], [-3.079, 4.618, -2.721], [-3.079, 7.696, -2.721], [0.0, 1.539, -2.721], [0.0, 4.618, -2.721], [1.539, 4.618, -1.633], [-1.539, 1.539, -1.633], [-1.539, 4.618, -1.633], [-1.539, 7.696, -1.633], [-4.618, 4.618, -1.633], [1.539, 6.157, -0.544], [-1.539, 3.079, -0.544], [-1.539, 6.157, -0.544], [-4.618, 3.079, -0.544], [1.539, 3.079, -0.544], [-3.079, 6.157, 0.544], [0.0, 0.0, 0.544], [0.0, 3.079, 0.544], [0.0, 6.157, 0.544], [-3.079, 3.079, 0.544], [-3.079, 7.696, 1.633], [0.0, 1.539, 1.633], [0.0, 4.618, 1.633], [-3.079, 1.539, 1.633], [-3.079, 4.618, 1.633], [-1.539, 4.618, 2.721], [-1.539, 7.696, 2.721], [-4.618, 4.618, 2.721], [1.539, 4.618, 2.721], [-1.539, 1.539, 2.721], [-1.539, 6.157, 3.81], [-4.618, 3.079, 3.81], [1.539, 3.079, 3.81], [1.539, 6.157, 3.81], [-1.539, 3.079, 3.81], [-0.006, 3.077, 4.892], [0.003, 6.158, 4.896], [-3.07, 3.085, 4.901], [-3.077, 6.154, 4.903], [-0.007, -0.007, 4.9], [-0.023, 1.539, 5.976], [-3.057, 1.544, 5.981], [-0.003, 4.614, 5.982], [-3.084, 7.689, 6.002], [-3.069, 4.62, 6.011], [-4.654, 4.614, 7.045], [-1.507, 7.699, 7.051], [1.514, 4.61, 7.084], [-1.51, 4.625, 7.104], [-1.538, 1.536, 7.11], [-4.628, 3.081, 8.111], [1.493, 3.047, 8.142], [-1.478, 6.192, 8.156], [1.532, 6.154, 8.195], [-1.534, 3.066, 8.236], [-3.073, 6.15, 9.168], [-3.041, 8.9, 9.222], [-3.153, 3.437, 9.218], [0.038, 3.071, 9.347], [0.002, 6.197, 9.356], [0.026, 4.622, 11.127], [-1.867, 2.626, 11.174], [-4.607, 3.073, 11.227], [1.93, 6.547, 11.294], [-3.422, 7.346, 11.268], [-2.702, 4.948, 11.28], [-0.745, 6.925, 12.182], [0.781, 2.317, 12.178], [-1.128, 4.226, 13.495], [-2.686, 8.846, 13.54], [-3.413, 3.462, 13.518], [1.179, 4.99, 13.519], [-3.053, 6.156, 13.527], [-1.519, 1.55, 13.541], [0.799, 2.308, 14.66], [-0.753, 6.927, 14.655], [-2.666, 4.991, 15.871], [1.946, 6.538, 15.876], [-3.45, 7.324, 15.881], [-1.906, 2.699, 15.88], [-4.592, 3.08, 15.88], [0.017, 4.617, 15.88], [0.791, 2.304, 17.043], [-0.749, 6.926, 17.055], [-1.138, 4.23, 18.251], [-2.676, 8.845, 18.243], [-3.427, 3.47, 18.244], [1.184, 4.998, 18.257], [-3.052, 6.155, 18.239], [-1.521, 1.538, 18.242], [0.787, 2.303, 19.441], [-0.748, 6.931, 19.444], [-2.667, 4.988, 20.601], [1.952, 6.532, 20.595], [-3.446, 7.314, 20.604], [-1.9, 2.709, 20.615], [-4.582, 3.077, 20.602], [0.025, 4.616, 20.64], [0.788, 2.308, 21.826], [-0.728, 6.926, 21.839]]}}], "notes_on_the_results": {"notes": ["the search could add or remove atoms at the chemical potentials given, as if from a reservoir, and the interface energy includes what that gained; had the two crystals been their only source, with pure elements left over, the same cells would give 2.43 J/m², or less if those elements reacted in turn"]}, "run_times": ["structure search with the learned potential PET-MAD (150 atoms): 855 s on 16 vCPUs (AMD EPYC).", "r²SCAN relaxation in our DFT code (150 atoms): 237 s on 16 vCPUs (Intel Xeon).", "r²SCAN single point in our DFT code (150 atoms): 834 s on 16 vCPUs (Intel Xeon)."]}